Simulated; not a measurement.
{"formula": "GaAlSb2", "space_group": "P-4m2", "property": "a dopant's or impurity's charge states, levels and formation energy", "of": {"defect": "interstitial Co"}, "series": ["Guests between the atoms in GaAlSb2 (P-4m2)", "Co between the atoms in different crystals"], "results": {"r²SCAN+rVV10": {"method": {"name": "r²SCAN+rVV10 supercell at one k-point, searched from several starting structures in PBEsol, with more supplied afterwards, corrected for its size, and set against HSE06's band edges, with the energies of the states that are stable or nearly so from a larger supercell of 96 atoms at four k-points", "program": "VASP 6.6.1 for the supercells and the alignment of the band edges, and our DFT code for the host's permittivities, gap in HSE06 and competing phases, with our own scripts for the search, the relaxations and the size correction", "known_error": "As it's run here, against 10 measured levels of interstitials (all in Si or Ge), this method was 0.08 eV off on average, or 7% of the gap (18% at worst), where guessing mid-gap is 27% off. Any that it didn't find in the gap (2) count as at its edge. That passed our mark. The tests of the method as it's run here weren't blind: the calculation, and our rules for which values count, were refined after results on those cases had been seen, though nothing was fitted to them. Formation energies were checked only for 8 interstitial 3d metals in Si, and were 0.43 eV (16%) from measured ones on average, and mostly too low.", "formation_energies": "They are VASP's, all lowered by 0.03 eV, which is our DFT code's difference from it on single points at a charge of +1, each with its own elements. That is because VASP's PAW files here are lighter."}, "values": {"host_band_gap_in_HSE06_eV": 1.09, "stable_charges": [1, -1], "further_charges_may_be_stable": true, "transition_levels": [{"charges": "+1/-1", "above_valence_band_eV": 0.84, "below_conduction_band_eV": 0.25}], "formation_energy_with_fermi_level_at_valence_band_top_eV": {"+2": 2.42, "+1": 1.72, "0": 2.7, "-1": 3.41, "-2": 5.4}, "formation_energy_with_fermi_level_in_mid_gap_eV": 2.26, "growth_for_these_energies": {"favours_the_defect": "most", "chemical_potentials_from_elements_at_0_K_eV": {"Co": -0.62}, "in_equilibrium_with": ["solid CoSb₃ from the Materials Project", "solid AlSb from the Materials Project", "solid CoAl from the Materials Project"]}, "unpaired_electrons": {"+1": 2, "-1": 2}, "capture_of_a_carrier": {"charge_before": -1, "captures": "hole", "zero_phonon_line_eV": 0.7, "relaxation_energy_eV": null, "mean_phonon_energy_meV": null, "huang_rhys_factor": null, "classical_barrier_to_nonradiative_capture_eV": null, "emission_peak_if_radiative_eV": null, "emission_width_at_300_K_eV": null}}, "bader_charges": {"method": "Bader's partition of r²SCAN+rVV10's density in our DFT code, on VASP's structures and spins, in units of e. They are usually much smaller than formal charges.", "by_the_cell's_charge": {"+1": {"guest": 0.2, "nearest_neighbours": [{"element": "Ga", "count": 2, "mean_charge": 0.34, "in_the_perfect_crystal": 0.4}, {"element": "Al", "count": 2, "mean_charge": 1.83, "in_the_perfect_crystal": 1.84}, {"element": "Sb", "count": 5, "mean_charge": -1.08, "in_the_perfect_crystal": -1.12}]}, "−1": {"guest": 0.12, "nearest_neighbours": [{"element": "Ga", "count": 1, "mean_charge": 0.05, "in_the_perfect_crystal": 0.4}, {"element": "Sb", "count": 4, "mean_charge": -1.15, "in_the_perfect_crystal": -1.12}]}}}, "second_code": {"method": "Our DFT code repeated the stable states in r²SCAN+rVV10 as single points on VASP's structures and spins, with its own PAW files and its own energies of the elements. It then searched each for a lower electronic state, with the spin free and the atoms held. The structures, the band edges, any change in a larger supercell and any hydrogen-like estimate are taken from the first calculation, so those aren't checked.", "levels_above_valence_band": {"(+1/−1)": {"VASP_eV": 0.84, "dft_eV": 0.86, "difference_as_percent_of_the_gap": 1.6}}, "formation_energy_from_the_elements_in_mid_gap": {"VASP_eV": 1.67, "dft_eV": 1.64, "difference_as_percent": -1.7}, "search_by_charge": {"+1": "It found no state more than 0.05 eV lower.", "−1": "It found no state more than 0.05 eV lower."}}}, "HSE06": {"method": {"name": "HSE06 supercell at one k-point, with the atoms relaxed from where r²SCAN+rVV10 left them after a search in PBEsol, and from the structures that were supplied afterwards, and corrected for its size, with r²SCAN+rVV10's changes of energy in a larger supercell of 96 atoms at four k-points", "program": "Our DFT code, after the semilocal runs in VASP 6.6.1, with our own scripts for the search, the relaxations and the size correction", "known_error": "As it's run here, against 9 measured levels of interstitials (all in Si or Ge), this method was 0.13 eV off on average, or 12% of the gap (28% at worst), where guessing mid-gap is 26% off. Any that it didn't find in the gap (2) count as at its edge. That missed our pass mark, since it lacked over a fifth of the levels. It gave no value for 1 more. The tests of the method as it's run here weren't blind: the calculation, and our rules for which values count, were refined after results on those cases had been seen, though nothing was fitted to them."}, "values": {"host_band_gap_eV": 1.09, "stable_charges": null, "transition_levels": [{"charges": "+1/-1", "above_valence_band_eV": null, "below_conduction_band_eV": null}]}}, "DD-RSH-CAM": {"method": {"name": "DD-RSH-CAM supercell at one k-point, with the atoms relaxed from where r²SCAN+rVV10 left them after a search in PBEsol, and from the structures that were supplied afterwards, and corrected for its size, with r²SCAN+rVV10's changes of energy in a larger supercell of 96 atoms at four k-points", "program": "Our DFT code, after the semilocal runs in VASP 6.6.1, with our own scripts for the search, the relaxations and the size correction", "known_error": "As it's run here, against 9 measured levels of interstitials (all in Si or Ge), this method was 0.23 eV off on average, or 20% of the gap (54% at worst), and mostly too high, where guessing mid-gap is 26% off. Any that it didn't find in the gap (2) count as at its edge. That missed our pass mark, since it lacked over a fifth of the levels. It gave no value for 1 more. The tests of the method as it's run here weren't blind: the calculation, and our rules for which values count, were refined after results on those cases had been seen, though nothing was fitted to them."}, "values": {"host_band_gap_eV": 1.16, "stable_charges": null, "transition_levels": [{"charges": "+2/+1", "above_valence_band_eV": 0.01, "below_conduction_band_eV": 1.15}, {"charges": "+1/-1", "above_valence_band_eV": null, "below_conduction_band_eV": null}]}}}, "agreement": "This defect has no settled list of stable charges in HSE06 or DD-RSH-CAM, so the functionals aren't compared on those, or on whether it has donor or acceptor levels. No level has a value in two of them. Levels that aren't settled in HSE06 and DD-RSH-CAM are left out of this comparison, and may differ more. These results aren't independent: they share the structures that were supplied, the hybrids otherwise start from r²SCAN+rVV10's structures and spins, or from each other's, and try no other charge, and r²SCAN+rVV10 takes HSE06's band edges.", "formation_energy_from_the_elements_in_mid_gap": {"about": "The guest comes from its element at 0 K, and any atom that it replaces returns to its own, so no compound limits their chemical potentials. The Fermi level is in the middle of HSE06's gap, and each method has its own lowest charge there. The elements have r²SCAN's structures and magnetic orders in each method, but for weak moments and moves worth under 0.05 eV, and any change that r²SCAN found in a larger supercell is added in each. Unless it's noted otherwise, the r²SCAN and rev-vdW-DF2 values are VASP's, shifted by our DFT code's difference from it on single points in r²SCAN. The HSE06 value comes from the same code and supercells as its levels, with no dispersion forces. The rev-vdW-DF2 value comes from single points in VASP on r²SCAN's structures and spins, at each charge within 0.5 eV of the lowest in r²SCAN. HSE06's and rev-vdW-DF2's formation energies haven't been checked against measurements.", "r²SCAN+rVV10": {"program": "VASP, shifted towards our DFT code", "charge": 1, "energy_eV": 1.64}, "HSE06": {"no_value": "It isn't settled in this method."}, "rev-vdW-DF2": {"program": "VASP, shifted towards our DFT code", "charge": 1, "energy_eV": 2.03}, "agreement": {"on_the_sign": "they agree", "spread_eV": 0.39, "spread_as_percent_of_the_mean_size": 21}}, "explaining_quantities": {"about": "These are for the first supercell, and the charges that came out stable, except those whose energy is only an estimate. Each functional relaxes from the last one's structure, and stops once it's predicted to gain under 8 meV more (16 in r²SCAN, after its first step), so distances may be a few hundredths of an Å off its own minimum, or still the last one's. One k-point can split bonds that should be equal, by as much as 6% for a soft centre in a narrow gap, and so a splitting of that size doesn't show a real distortion. A guest's move off its site may be false too. Orbitals are Kohn–Sham ones at the supercell's one k-point, which misses the band edges, and count from that functional's own valence-band top with no correction for the cell's charge, so they aren't transition levels. The nearest atoms needn't all be bonded.", "host_band_edges_on_r²SCAN+rVV10's_structure_with_the_mean_potentials_aligned": {"r²SCAN+rVV10": {"valence_band_top_eV": 0.0, "conduction_band_bottom_eV": 0.73}, "HSE06": {"valence_band_top_eV": -0.23, "conduction_band_bottom_eV": 0.86}}, "host_static_permittivity_in_r²SCAN_principal_values": [13.6, 13.6, 13.6], "r²SCAN+rVV10": {"moments_and_shares": "within VASP's atomic spheres", "by_charge": {"+1": {"nearest_atoms_Å": {"Al": [2.59, 2.68], "Ga": [2.71, 2.76], "Sb": [2.97, 2.99, 3.04, 3.08, 3.14, 3.18]}, "largest_move_of_a_host_atom_Å": 0.05, "the_cell's_moment_μB": 2, "moment_on_the_guest_μB": 1.85, "highest_filled_orbital": {"eV": -0.2, "percent_on_the_guest": 2}, "lowest_empty_orbital": {"eV": 1.0, "percent_on_the_guest": 31}}, "-1": {"no_atom_moved_in_this_functional": true, "nearest_atoms_Å": {"Ga": [2.39], "Sb": [2.56, 2.61, 2.64, 2.65]}, "largest_move_of_a_host_atom_Å": 2.33, "the_cell's_moment_μB": 2, "moment_on_the_guest_μB": 1.79, "highest_filled_orbital": {"eV": 0.28, "percent_on_the_guest": 40}, "lowest_empty_orbital": {"eV": 1.34, "percent_on_the_guest": 61}}}}, "HSE06": {"moments_and_shares": "Hirshfeld's and Voronoi's, in our DFT code", "by_charge": {"+1": {"is_settled": false, "nearest_atoms_Å": {"Al": [2.62, 2.69], "Ga": [2.73, 2.78], "Sb": [2.97, 3.0, 3.04, 3.08, 3.13, 3.17]}, "largest_move_of_a_host_atom_Å": 0.06, "the_cell's_moment_μB": 2, "moment_on_the_guest_μB": 1.89, "highest_filled_orbital": {"eV": -0.23, "percent_on_the_guest": 1}, "lowest_empty_orbital": {"eV": 1.41, "percent_on_the_guest": 19}}, "-1": {"is_settled": false, "nearest_atoms_Å": {"Ga": [2.4], "Sb": [2.57, 2.64, 2.66, 2.67]}, "largest_move_of_a_host_atom_Å": 2.31, "the_cell's_moment_μB": 2, "moment_on_the_guest_μB": 1.93, "highest_filled_orbital": {"eV": 0.27, "percent_on_the_guest": 19}, "lowest_empty_orbital": {"eV": 1.83, "percent_on_the_guest": 1}}}}, "DD-RSH-CAM": {"moments_and_shares": "Hirshfeld's and Voronoi's, in our DFT code", "by_charge": {"+2": {"is_settled": false, "nearest_atoms_Å": {"Sb": [2.73, 2.73, 2.75, 2.82], "Al": [3.04, 3.05, 3.14, 3.15], "Ga": [3.06, 3.22]}, "largest_move_of_a_host_atom_Å": 0.19, "the_cell's_moment_μB": 3, "moment_on_the_guest_μB": 2.77, "highest_filled_orbital": {"eV": -0.24, "percent_on_the_guest": 1}, "lowest_empty_orbital": {"eV": 1.16, "percent_on_the_guest": 17}}, "+1": {"is_settled": false, "nearest_atoms_Å": {"Al": [2.63, 2.7], "Ga": [2.74, 2.79], "Sb": [2.98, 3.01, 3.05, 3.08, 3.13, 3.18]}, "largest_move_of_a_host_atom_Å": 0.07, "the_cell's_moment_μB": 2, "moment_on_the_guest_μB": 1.98, "highest_filled_orbital": {"eV": -0.23, "percent_on_the_guest": 1}, "lowest_empty_orbital": {"eV": 1.46, "percent_on_the_guest": 18}}, "-1": {"is_settled": false, "nearest_atoms_Å": {"Ga": [2.44], "Sb": [2.57, 2.72, 2.72, 2.72]}, "largest_move_of_a_host_atom_Å": 2.29, "the_cell's_moment_μB": 2, "moment_on_the_guest_μB": 2.18, "highest_filled_orbital": {"eV": 0.56, "percent_on_the_guest": 30}, "lowest_empty_orbital": {"eV": 1.82, "percent_on_the_guest": 1}}}}}, "structure": {"host": {"relaxed_in": "r²SCAN+rVV10", "relaxed_by": "our DFT code", "cell": {"a": 4.338, "c": 6.129}, "sites": [["Ga", "1a", 0, 0, 0], ["Al", "1c", 0.5, 0.5, 0.5], ["Sb", "2g", 0, 0.5, 0.2487]], "starting_structure": "an ordered model of a disordered alloy, made by putting other elements into a structure from the Materials Project or the Crystallography Open Database and relaxing it with the learned potential PET-OMat"}, "defect_in_r²SCAN+rVV10": {"supercell_vectors_Å": [[-4.338, -8.677, -6.129], [4.338, -8.677, 6.129], [-8.677, 4.338, 6.129]], "the_16_nearest_atoms_from_the_guest_by_charge_Å": {"+1": [["Al", 2.14, 0.03, -1.47], ["Al", -2.26, 0.05, -1.44], ["Ga", -0.07, -2.14, 1.66], ["Ga", -0.06, 2.21, 1.65], ["Sb", -0.07, 0.03, -2.96], ["Sb", 2.1, -2.13, 0.1], ["Sb", 2.1, 2.19, 0.1], ["Sb", -2.24, -2.12, 0.11], ["Sb", -2.23, 2.21, 0.11], ["Sb", -0.06, 0.04, 3.18], ["Ga", -0.05, -2.16, -4.48], ["Al", 2.08, -4.32, -1.43], ["Ga", -0.06, 2.23, -4.48], ["Ga", 4.28, -2.1, 1.64], ["Al", -2.21, -4.31, -1.43], ["Al", 2.09, 4.39, -1.44]], "-1": [["Ga", 1.9, 0.01, 1.44], ["Sb", -2.14, 0.0, -1.41], ["Sb", 2.16, 0.02, -1.46], ["Sb", -0.04, 2.14, 1.54], ["Sb", -0.04, -2.14, 1.56], ["Al", -2.19, -2.13, -2.95], ["Al", -2.19, 2.15, -2.94], ["Al", 2.18, -2.15, -2.98], ["Al", 2.17, 2.19, -2.97], ["Ga", -4.31, 0.01, 0.06], ["Ga", 0.01, -4.32, 0.1], ["Ga", -0.01, 4.34, 0.1], ["Al", -2.14, 2.17, 3.14], ["Al", 2.13, -2.16, 3.16], ["Al", 2.13, 2.18, 3.15], ["Al", -2.15, -2.16, 3.16]]}}}, "notes": {"on all the methods": ["Charges from +3 to −3 were calculated, in a supercell of 48 atoms whose images lie 11.5 Å apart. There, at one mean-value k-point, away from Γ, VASP relaxed 166 defect structures with PBEsol, and then, with r²SCAN+rVV10, the best at each charge that the defect held. A relaxation stops, often at its first step in the second functional, once it is predicted to gain under 4 meV more in the first or 8 meV in the second (16 after its first step), and that gain is counted. One that runs out of steps may have up to 50 meV left. The size correction (after Kumagai and Oba) uses a static permittivity of 13.6. Of the structures in PBEsol, 96 began from random places, at charges of +2, +1, 0 and −1, and eight of these came to no usable end. An earlier best structure at each such charge was also relaxed further in PBEsol, towards a tolerance of 0.2 meV. Where PBEsol left other forms near the best there, the lowest few were relaxed in r²SCAN+rVV10 too. Last, nine in PBEsol began from the best structure of a nearby charge. That stage, with its finds carried to nearby charges, lowered the first supercell's own state by 0.39 eV at +1 and 0.11 eV at −1. After all that, one more structure was supplied, since other runs of ours suggested a lower state or a further stable charge. At −1 there was one that we had reached by relaxations, at this charge or others, from a structure that our searches by DFT had found for another guest in this crystal. That one was relaxed in r²SCAN+rVV10 in the first supercell and, if it was sound there, in the larger one, which decides. That lowered r²SCAN+rVV10's own state by 0.70 eV at −1. Each form that we had reached so was also tried in PBEsol at any nearby charge where it seemed promising, and only the best were supplied.", "But for what was supplied, only its likeliest places and some random ones were calculated, so a lower one may have been missed.", "A guest that takes a host atom's site, and leaves that atom between the others, can count as this defect too, but the search often misses such forms. The values aren't compared with those of the two as separate defects, which may cost less.", "At a charge of −1 it has in effect taken one Ga's site in the first supercell, so the atom without a site is the host's.", "Only the nearest neighbours are listed, so longer bonds may be left out.", "Every value leaves out spin–orbit coupling, which in r²SCAN+rVV10 narrows the host's gap by 0.21 eV (28%).", "The host was relaxed with its symmetry kept. On a coarser k-mesh that both codes took, VASP's gap with the supercell's PAW files differs from our DFT code's in HSE06 by +0.032 eV (+2.9%), and in DD-RSH-CAM by +0.132 eV (+11.2%). The conduction-band bottom is set by our DFT code's gap, so depths below it from VASP's cells would change by as much against VASP's own.", "DD-RSH-CAM's share of exact exchange comes from the electronic permittivity in r²SCAN, and wasn't made self-consistent. Fitted to the screening in the random-phase approximation on r²SCAN's bands, its inverse range is 1.15 Å⁻¹.", "The search can still miss a lower structure. In 91 settled defects of a random sample, twelve further random starting structures at each charge that they held lowered the least energy at some Fermi level by over 0.1 eV in 11, in r²SCAN's first supercell. The median of those falls was 0.4 eV (17% of the gap), and the largest 1.9 eV. Counting unstable charges too, 27 of 424 states fell by over 0.1 eV. This record's search had one more round than was tested there, and how often that still misses a structure wasn't measured.", "At a charge of +1 and −1, the search's last stage replaced its earlier state, for a gain of under 0.5 eV. That earlier state could still be the lower in a larger supercell or a hybrid.", "To scale any error here, 0.1 eV is 9.1% of this crystal's gap in HSE06. The tests and other runs of ours that the methods' notes cite mostly used earlier builds of the programs."], "on r²SCAN+rVV10": ["Aligned by the mean electrostatic potential, HSE06's valence-band top lies 0.23 eV below r²SCAN+rVV10's, and its conduction-band bottom 0.13 eV above r²SCAN+rVV10's, whose gap is 0.73 eV with the supercell's settings. Unless it is said below, a deep level stays put while those edges move, so its depth changes by that edge's shift.", "With r²SCAN+rVV10, VASP also relaxed the states that are stable or nearly so in a larger supercell, of 96 atoms whose images lie 15.0 Å apart, and corrected them likewise. That changed their energies by −0.01 eV at +1, 0.00 eV at 0 and +0.03 eV at −1. In that cell they and the perfect crystal were last relaxed with four k-points in place of one, which by itself changed their energies by up to 0.03 eV. The results include those changes, while the structures and the relaxation that follows a capture are the first cell's. Any other charge takes the change of the nearest one that was repeated. Counting from the valence-band top, the first cell alone gave (+1/−1) at 0.82 eV.", "The level (+1/−1) takes more than one electron at once (negative U), and there the charge 0 lies 0.14 eV higher.", "At a charge of +1, with two unpaired electrons and 95% of the atoms' spin on one Co, it has 2 Al at 2.59 to 2.68 Å, 2 Ga at 2.71 to 2.76 Å and 5 Sb at 2.97 to 3.14 Å. At a charge of −1, with two unpaired electrons and 94% of the atoms' spin on one Co, it has 1 Ga at 2.39 Å and 4 Sb at 2.56 to 2.65 Å, and one Ga atom has moved 2.3 Å away from it.", "These energies put the crystal 4 meV per atom above its competing phases of other formulas, which is within the functional's error, so it is taken as level with them, which narrows the chemical potentials' range or fixes them. From its element at 0 K, whatever else that would form, it costs 0.62 eV less.", "At a charge of −1 the defect can capture a hole from the valence-band top, which frees 0.70 eV. The atoms then rearrange, by 27.2 amu^½ Å in mass-weighted distance. An atom moves by 1.5 Å or more, even to the nearest copy of the final structure. Any error in HSE06's gap passes into these energies. So this capture's relaxation may include a step from one well to another, which one pair of parabolas doesn't describe, and no phonon energy, Huang–Rhys factor, barrier or width is given. The two charges' structures weren't found in matching places and orientations, and copies that are alike in the crystal can differ in energy in this supercell at its one k-point. So the final state was relaxed again from its copy nearest the initial structure, and ended 0.06 eV higher. This capture is at the level (0/−1), 0.70 eV above the valence-band top and 0.39 eV below the conduction-band bottom. That isn't among the levels above, since the state at a charge of 0 misses being stable by 0.14 eV where it comes nearest. In that state, with one unpaired electron and 92% of the atoms' spin on one Co, it has 2 Ga at 2.49 Å, 1 Al at 2.51 Å and 3 Sb at 2.62 Å. With the atoms held, the captured hole's level lies near its band as the supercell's own run has that, which needn't be at the edge from which these energies count. So it may be mixed with that band's states, which would weaken the forces, and the relaxation energy, the phonons' energy, the Huang–Rhys factor, the barrier and any emission aren't settled. This isn't the light of a transition within Co's own d or f shells, which wasn't calculated. In our tests of an earlier version of this method in GaN, emission peaks were 0.15 to 0.9 eV too low, or 4 to 26% of its gap. This capture's relaxation rests on one k-point in the first supercell, and has no usable check on more. The guest has a host atom's site at a charge of −1 but not at 0, so the zero-phonon line and any relaxation energy include that rearrangement, which a capture may not bring about.", "Where Co has a partly filled d or f shell, its levels are less sure, since r²SCAN misplaces such a shell. At a charge of +3 a state with two unpaired electrons lay lowest in PBEsol, but had some of its charge in a band. So the one that was kept, with four unpaired electrons, may be an excited state, and that charge more stable than it seems.", "With the Fermi level at the valence-band top, the formation energy is 7.03 eV at a charge of −3. By these runs that charge is never stable, and in a larger cell the defect may not keep it.", "No formation energy is given at a charge of +3, where the spin that lay lowest in PBEsol had some of its charge in a band, so that the one that was kept may be an excited state.", "At a charge of +2, where it isn't stable, the last carriers may be the band's own, which only so small a cell holds near the defect.", "The chemical potentials rest on energies at 0 K in r²SCAN+rVV10, by our DFT code, of the elements, the host and any competing phases, each relaxed within its symmetry and searched for lower magnetic states in small cells. Those phases were picked from lists of known and predicted crystals by earlier calculations and learned potentials' estimates, so one may have been missed. Unmeasured cells that seem to be only the host with a little of the guest weren't counted."], "on HSE06": ["Our DFT code then relaxed the perfect cell and ten of the defect's structures in HSE06, on the same lattice but without dispersion forces. The perfect cell's atoms moved by up to 0.01 Å, which gained 0.00 eV, and the defect's structures were given the same moves beforehand. The valence-band top and the gap of 1.09 eV are HSE06's by our DFT code for the crystal's own cell, whose atoms were relaxed likewise, but on a k-mesh and with its symmetry kept. That hardly changed the gap.", "At each structure's end our DFT code searched for a lower electronic state, with the net spin free. The atoms were held in that search, so it can miss a state that is lower only once they have moved. For the states that count it found none more than 0.03 eV lower.", "Last, this hybrid relaxed the defect straight from each supplied structure. At −1 that gave the state that counts, whose gain on relaxing is from there.", "With r²SCAN+rVV10, VASP also relaxed the states that are stable or nearly so in a larger supercell, of 96 atoms whose images lie 15.0 Å apart, and corrected them likewise. That changed their energies by −0.01 eV at +1, 0.00 eV at 0 and +0.03 eV at −1. In that cell they and the perfect crystal were last relaxed with four k-points in place of one, which by itself changed their energies by up to 0.03 eV. HSE06 wasn't run in that cell, and its energies at those charges are given the same changes. Any other charge takes the change of the nearest one that was repeated.", "As the Fermi level rises through the gap, the defect's charge seems to go from +1 to −1. (+1/−1) isn't settled: at a charge of 0, a further electron may well be held like the one before it, but this method can't show by how much. Whatever that state's energy, the charges +1 and −1 cross 0.91 eV above the valence-band top and 0.19 eV below the conduction-band bottom, so the donor level is at least that deep. The charge of −1 may not be stable at all, since the state at a charge of 0 may lie lower.", "Counting from the valence-band top, the study from r²SCAN+rVV10's energies, in the same gap, has (+1/−1) at 0.85 eV.", "At a charge of +1, with two unpaired electrons and 94% of the atoms' spin on one Co, it has 2 Al at 2.62 to 2.69 Å, 2 Ga at 2.73 to 2.78 Å and 6 Sb at 2.97 to 3.17 Å. At a charge of −1, with two unpaired electrons and 92% of the atoms' spin on one Co, it has 1 Ga at 2.40 Å and 4 Sb at 2.57 to 2.67 Å, and one Ga atom has moved 2.3 Å away from it.", "In HSE06 some of the charge is in a band at a charge of +3, so that state is left out.", "The defect's own relaxation in HSE06 gained 0.01 eV at +2, 0.02 eV at +1, 0.01 eV at 0, 0.03 eV at −1, 0.04 eV at −2 and 0.01 eV at −3.", "Where Co has a partly filled d or f shell, its levels are less sure, since its starting structures and spins come mostly from semilocal functionals, and a hybrid too can misplace such a shell.", "These further numbers aren't settled. By HSE06's own states, at +3, +2, +1, 0, −1, −2 and −3, (+1/0) lies 0.27 eV inside the conduction band."], "on DD-RSH-CAM": ["Our DFT code then relaxed the perfect cell and ten of the defect's structures in DD-RSH-CAM, on the same lattice but without dispersion forces. The perfect cell's atoms moved by up to 0.02 Å, which gained 0.02 eV, and the defect's structures were given the same moves beforehand. The valence-band top and the gap of 1.16 eV are DD-RSH-CAM's by our DFT code for the crystal's own cell, whose atoms were relaxed likewise, but on a k-mesh and with its symmetry kept. That narrowed the gap by 0.01 eV. DD-RSH-CAM's share of exact exchange falls from 100% at short range to 8% at long range, which is the inverse of the crystal's electronic permittivity, and is half way between at 0.4 Å.", "At each structure's end our DFT code searched for a lower electronic state, with the net spin free. The atoms were held in that search, so it can miss a state that is lower only once they have moved. At a charge of −3 the state that counts is that search's, with two unpaired electrons, and lies 1.96 eV below the state with no net spin from which the search began, which is part of its gain on relaxing.", "Last, this hybrid relaxed the defect straight from each supplied structure. At −1 that gave the state that counts, whose gain on relaxing is from there.", "With r²SCAN+rVV10, VASP also relaxed the states that are stable or nearly so in a larger supercell, of 96 atoms whose images lie 15.0 Å apart, and corrected them likewise. That changed their energies by −0.01 eV at +1, 0.00 eV at 0 and +0.03 eV at −1. In that cell they and the perfect crystal were last relaxed with four k-points in place of one, which by itself changed their energies by up to 0.03 eV. DD-RSH-CAM wasn't run in that cell, and its energies at those charges are given the same changes. Any other charge takes the change of the nearest one that was repeated.", "As the Fermi level rises through the gap, the defect's charge seems to go from +2 to +1, then −1. (+2/+1) lies 0.01 eV above the valence-band top and 1.15 eV below the conduction-band bottom. (+1/−1) isn't settled: at a charge of 0, a further electron may well be held like the one before it, but this method can't show by how much. Whatever that state's energy, the charges +1 and −1 cross 1.00 eV above the valence-band top and 0.16 eV below the conduction-band bottom, so the donor level is at least that deep. The charge of −1 may not be stable at all, since the state at a charge of 0 may lie lower.", "Counting from the valence-band top, the study from r²SCAN+rVV10's energies, in HSE06's gap of 1.1 eV, has (+1/−1) at 0.85 eV. That puts (+1/−1) 0.25 eV below HSE06's conduction-band bottom.", "At a charge of +2, with three unpaired electrons and 92% of the atoms' spin on one Co, it has 4 Sb at 2.73 to 2.82 Å, 4 Al at 3.04 to 3.15 Å and 2 Ga at 3.06 to 3.22 Å. At a charge of +1, with two unpaired electrons and 97% of the atoms' spin on one Co, it has 2 Al at 2.63 to 2.70 Å, 2 Ga at 2.74 to 2.79 Å and 6 Sb at 2.98 to 3.18 Å. At a charge of −1, with two unpaired electrons and 91% of the atoms' spin on one Co, it has 1 Ga at 2.44 Å and 4 Sb at 2.57 to 2.72 Å, and one Ga atom has moved 2.3 Å away from it.", "In DD-RSH-CAM some of the charge is in a band at a charge of +3, so that state is left out.", "The defect's own relaxation in DD-RSH-CAM gained 0.11 eV at +2, 0.04 eV at +1, 0.19 eV at 0, 0.07 eV at −1, 0.33 eV at −2 and 2.04 eV at −3.", "Where Co has a partly filled d or f shell, its levels are less sure, since its starting structures and spins come mostly from semilocal functionals, and a hybrid too can misplace such a shell. That near the valence-band top, and at so high a charge, (+2/+1) may not lie in the gap at all, given the error of the correction for the cell's size.", "These further numbers aren't settled. By DD-RSH-CAM's own states, at +3, +2, +1, 0, −1, −2 and −3, (+1/0) lies 0.63 eV inside the conduction band. The energy of so spread an electron depends on the cell. At its one k-point, the perfect crystal's lowest empty level lies 0.66 eV above the conduction-band bottom, and the electron gains up to 0.14 eV by exchange with itself."]}, "run_times": ["HSE06 single point, with a search for lower states, in our DFT code (48 atoms): 224 s on 8 vCPUs (AMD EPYC).", "HSE06 relaxation, with a search for lower states, in our DFT code, 10 runs (48 to 49 atoms): 520 to 2,417 s each on 8 vCPUs (AMD EPYC, Intel Xeon).", "HSE06 band edges of the host in our DFT code, 2 runs (4 atoms): 9 to 11 s each on 16 vCPUs (AMD EPYC).", "HSE06 relaxation of the host's own cell in our DFT code (4 atoms): 20 s on 8 vCPUs (Intel Xeon).", "DD-RSH-CAM single point, with a search for lower states, in our DFT code (48 atoms): 309 s on 8 vCPUs (AMD EPYC).", "DD-RSH-CAM relaxation, with a search for lower states, in our DFT code, 11 runs (48 to 49 atoms): 219 to 11,300 s each on 8 vCPUs (AMD EPYC, Intel Xeon).", "DD-RSH-CAM band edges of the host in our DFT code, 2 runs (4 atoms): 13 to 17 s each on 16 vCPUs (AMD EPYC).", "DD-RSH-CAM relaxation of the host's own cell in our DFT code (4 atoms): 11 s on 8 vCPUs (AMD EPYC).", "HSE06 relaxation, with a search for lower states, in our DFT code (49 atoms): 23 s on one H100.", "DD-RSH-CAM relaxation, with a search for lower states, in our DFT code (49 atoms): 62 s on one H100.", "HSE06 single point of a reference in our DFT code (2 atoms): 239 s on 8 vCPUs (AMD EPYC).", "r²SCAN+rVV10 single point, with a search for lower states, in our DFT code, 3 runs (48 to 49 atoms): 88 to 188 s each on 8 vCPUs (AMD EPYC, AMD EPYC 9755, Intel Xeon).", "r²SCAN+rVV10 single point of a reference in our DFT code (2 atoms): 22 s on 8 vCPUs (AMD EPYC)."]}